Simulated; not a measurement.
{"formula": "Cu12Au3Ga", "space_group": "P4/mmm", "property": "Mössbauer parameters", "of": {"nucleus": "197Au"}, "method": {"name": "r²SCAN", "program": "dft", "known_error": "Those of linear gold(I) were 11 to 38% too small, and those of square-planar gold(III) up to 1.9 mm/s off, most of all where the measured one is near zero."}, "notes": ["Spin–orbit coupling is left out, which can move the gradients at and beside Au. In our tests it moved some heavy elements' by next to nothing, and Bi's in Bi₂Se₃ by over half.", "The line was fitted to shifts from −1.47 to +2.45 mm/s, so one outside that range may be further off."], "caution": "Some of these results are doubtful; see the notes after them.", "structure": {"cell": {"a": 3.72, "c": 14.823}, "sites": [["Cu", "1a", 0, 0, 0], ["Cu", "1b", 0, 0, 0.5], ["Cu", "2g", 0, 0, 0.2548], ["Cu", "4i", 0, 0.5, 0.1267], ["Cu", "4i", 0, 0.5, 0.3812], ["Au", "1c", 0.5, 0.5, 0], ["Au", "2h", 0.5, 0.5, 0.2526], ["Ga", "1d", 0.5, 0.5, 0.5]], "relaxed_in": "r²SCAN", "starting_structure": "a calculated one from the Alexandria database"}, "values": {"sites": {"Au1": {"isomer_shift_mm_per_s": null, "quadrupole_splitting_mm_per_s": 0.03, "Vzz_1e21_V_per_m2": 0.3, "asymmetry": 0, "Vzz_axis": "along c"}, "Au2": {"isomer_shift_mm_per_s": null, "quadrupole_splitting_mm_per_s": 0.06}}}, "ground_state": {"method": "r²SCAN", "program": "dft", "energy_above_hull_meV_per_atom": 6, "magnetic_order": "none"}, "notes_on_the_results": {"notes": ["The parameters are for atoms at rest. Velocities are for the γ ray of 77.3 keV. The splitting has the sign of eQVzz, for the ground level's tabulated quadrupole moment Q of +547 mb (Stone, IAEA, INDC(NDS)-0833, 2021). A site's number counts its element's sites in the structure's order.", "At Au1 the isomer shift comes out as +2.76 mm/s.", "At Au2 the isomer shift comes out as +2.84 mm/s.", "At Au2, a coarser mesh of k-points changes the quadrupole splitting by 0.02 mm/s.", "So its gradient, in 10²¹ V/m², isn't given as a value: Vzz = +0.60 along c and η = 0.", "By Löwdin's projections in the DFT code, Au1's d orbitals hold 9.74 electrons, and dxy + dx²−y² − (dxz + dyz)/2 − dz² is 0.00, with z along the axis of Vzz; Au2's d orbitals hold 9.74 electrons, and dxy + dx²−y² − (dxz + dyz)/2 − dz² is 0.00, with z along the axis of Vzz. These counts move charge from anions to cations, so they compare only between sites with like neighbours, and to about 0.03 electron. A positive imbalance makes Vzz more positive, but uneven p orbitals, which aren't counted, often outweigh it.", "The isomer shift is against a source in Pt, from the density at the nucleus by a straight line that is fitted to the measured shifts of 12 sites. It misses those by nearly a fifth of their range, so the shift isn't given as a value."]}, "run_times": {"this_property": ["r²SCAN single point with electric field gradients (16 atoms, 864 k-points): 72 s on 4 vCPUs (Intel Xeon).", "r²SCAN single point with electric field gradients on a coarser k-mesh as a check (16 atoms, 484 k-points): 1.8 min on 4 vCPUs (Intel Xeon).", "r²SCAN single point (16 atoms, 972 k-points): 28 s on 16 vCPUs (AMD EPYC).", "Together these used 20 vCPU-minutes."]}}